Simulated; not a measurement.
{"formula": "Ba2Mg5Zn4", "space_group": "C2/m", "property": "optical response and colour of a metal", "method": {"name": "r²SCAN", "program": "dft", "known_error": "In our tests on 21 metals, its reflectance near 633 nm missed the measured one by 4 percentage points in the median, but by 19 to 28 in copper, TiN and AuAl₂, and in an earlier test by 38 in VN."}, "notes": ["The spectrum is that of independent particles, without local fields or spin–orbit coupling. The free electrons' damping isn't calculated, but taken as 0.1 eV. The transitions between bands are smeared by 0.1 eV, and their lifetimes, which would smooth peaks and dips, are left out.", "A reflectance is a flat surface's at normal incidence, and the colour is that of its mirror reflection in daylight. They and ε are means over polarisations. The film is free-standing and has that mean ε, and the sunlight is AM1.5G. The sphere is far smaller than the wavelength, and a value for a range is a mean over photon energy.", "The lowest plasmon is taken as the first energy at which ε₁ rises through zero with an ε₂ under 2, or under 5 if that zero is sharp. The strongest peak of energy loss can lie far higher. Over 8 eV ε₁ often grazes zero, so the plasmon can be many eV wide, and another zero could have counted. Its energy hasn't been tested against measurement."], "values": {"unscreened_plasma_energy_of_free_electrons_eV": 3.24, "least_unscreened_plasma_energy_over_polarisations_eV": 2.79, "polarisation_of_plasmon_and_onset": "in the direction in which the crystal conducts best", "lowest_plasmon_eV": 9.52, "interband_onset_eV": null, "reflectance_percent": {"450 nm": 62, "550 nm": 66, "633 nm": 67, "650 nm": 68}, "permittivity_at_633_nm": {"ε1": -11, "ε2": 15}, "interband_ε2": {"0.5 eV": 98, "0.75 eV": 60, "1 eV": 39, "1.25 eV": 28, "1.5 eV": 24, "2 eV": 14, "3 eV": 7.4, "5 eV": 2.6}, "plasmonic_quality_−ε1/ε2_at_633_nm": 0.77, "colour_CIELAB": {"L*": 85, "a*": 0, "b*": 3, "C*": 3}, "sunlight_absorbed_by_an_opaque_piece_percent": 32, "daylight_through_a_10_nm_film_percent": 31, "width_of_hyperbolic_range_eV": 0.0, "absorption_of_a_small_sphere_in_water_um2_per_um3": {"400 to 700 nm": 22, "700 to 1350 nm": 4.8}, "mean_interband_ε2_from_800_to_2500_nm": 46}, "structure": {"cell": {"a": 13.521, "b": 6.373, "c": 8.57, "beta": 126.42}, "sites": [["Ba", "4i", 0.2756, 0, 0.8437], ["Mg", "2a", 0, 0, 0], ["Mg", "8j", 0.0533, 0.2509, 0.3564], ["Zn", "4i", 0.2248, 0, 0.3779], ["Zn", "4i", 0.3808, 0, 0.3214]], "relaxed_in": "r²SCAN", "starting_structure": "a calculated one from the Alexandria database"}, "ground_state": {"method": "r²SCAN", "program": "dft", "energy_above_hull_meV_per_atom": 54, "magnetic_order": "none"}, "notes_on_the_results": {"notes": ["The free electrons' plasma energy is 3.24 eV (3.6 at 22° from a, 3.2 along b and 2.8 at 15° from c). The plasmon is given for light polarised in the direction in which the crystal conducts best. With the transitions between bands, the lowest plasmon lies at 9.52 eV, where that polarisation's ε₁ rises through zero and ε₂, with the free electrons' part, is 0.34.", "For light polarised in the direction in which the crystal conducts best, the ε₂ of the transitions between bands is already over 1 at 0.3 eV, the lowest energy that is looked at, so no onset is given. A clear window, in which it stays under 1 just above the plasmon, is looked for only where the plasmon lies under 5 eV.", "At 633 nm, by axis, ε is −16 + 12i at 6° from a, −11 + 16i along b and −6.3 + 16i nearly perpendicular to the ab plane. Depending on the polarisation, the reflectance runs from 59 to 76%, a contrast of 17 points.", "The absorption of a small sphere of it in water has no strong, clear peak between 0.5 and 5 eV, but rises to 201 μm² per μm³ by 5 eV. The sphere's plasmon needs ε₁ near −3.5 and a small ε₂."]}, "run_times": {"this_property": ["r²SCAN single point with independent-particle optics (11 atoms, 200 k-points, 100-point k-mesh for the optics, 152 bands, k·p interpolation between the k-points): 66 s on 16 vCPUs (Intel Xeon)."]}}